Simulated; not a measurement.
{"formula": "Sn4SbAs5", "space_group": "I4/mmm", "property": "Mössbauer parameters", "of": {"nucleus": "119Sn"}, "method": {"name": "r²SCAN", "program": "dft", "known_error": "In our tests its isomer shifts missed 27 measured ones by 0.12 mm/s on average, and its splittings were typically a quarter off, and too large for tin(II)."}, "notes": ["The parameters are for atoms at rest. Velocities are for the γ ray of 23.87 keV. The splitting has the sign of eQVzz, for the excited level's tabulated quadrupole moment Q of −132 mb (Stone, IAEA, INDC(NDS)-0833, 2021). A site's number counts its element's sites in the structure's order.", "The isomer shift is against CaSnO₃ or SnO₂, from the density at the nucleus by a straight line that is fitted to the measured shifts of 27 sites. How well it ranks similar crystals hasn't been tested.", "Spin–orbit coupling is left out, which can move the gradients at and beside Sn and Sb. In our tests it moved some heavy elements' by next to nothing, and Bi's in Bi₂Se₃ by over half."], "values": {"sites": {"Sn1": {"isomer_shift_mm_per_s": 2.55, "quadrupole_splitting_mm_per_s": 0.07}, "Sn2": {"isomer_shift_mm_per_s": 2.56, "quadrupole_splitting_mm_per_s": 0.03}}, "mean_isomer_shift_mm_per_s": 2.56}, "structure": {"cell": {"a": 4.08, "c": 28.746}, "sites": [["Sn", "4e", 0, 0, 0.2003], ["Sn", "4e", 0, 0, 0.3999], ["Sb", "2a", 0, 0, 0], ["As", "2b", 0, 0, 0.5], ["As", "4e", 0, 0, 0.1001], ["As", "4e", 0, 0, 0.2999]], "relaxed_in": "r²SCAN", "starting_structure": "a calculated one from the Alexandria database"}, "ground_state": {"method": "r²SCAN", "program": "dft", "energy_above_hull_meV_per_atom": 43, "magnetic_order": "none"}, "notes_on_the_results": {"notes": ["At Sn1, a coarser mesh of k-points changes the quadrupole splitting by 0.04 mm/s.", "So its gradient, in 10²¹ V/m², isn't given as a value: Vzz = −0.80 along c (towards a neighbouring As) and η = 0.", "At Sn2, a coarser mesh of k-points changes the quadrupole splitting by 0.01 mm/s.", "So its gradient, in 10²¹ V/m², isn't given as a value: Vzz = −0.37 along c (towards a neighbouring As) and η = 0.", "By Löwdin's projections, Sn1's valence shell holds 1.57 s and 2.10 p electrons, of which the p orbital along the axis of Vzz holds 0.70 electrons, and the two across it 0.70 each on average; Sn2's valence shell holds 1.57 s and 2.10 p electrons, of which the p orbital along the axis of Vzz holds 0.70 electrons, and the two across it 0.70 each on average. These counts move charge from anions to cations, so they compare only between sites with like neighbours, and to about 0.03 electron. In our tests an imbalance of under 0.2 electron followed the gradient poorly. In a few test crystals an s electron was worth about +3.6 mm/s of shift, and a p electron −0.4."]}, "run_times": {"this_property": ["r²SCAN single point with electric field gradients, 2 runs (10 atoms): 12 s (1,024 k-points) and 14 s (1,600 k-points) on 16 vCPUs (AMD EPYC).", "r²SCAN single point (10 atoms, 400 k-points): 27 s on 4 vCPUs (AMD EPYC).", "Together these used 8.7 vCPU-minutes."]}}